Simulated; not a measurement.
{"formula": "La2YAl2", "space_group": "Immm", "property": "relaxed structure and formation energy", "method": {"name": "r²SCAN", "program": "dft", "known_error": "On alloys and other crystals with few anions or none in our tests, it missed measured formation enthalpies by 0.05 eV per atom and volumes by 1.5% on average. Its competing phases and elements may have used any of our builds. Put on one zero, their energies agreed within 0.13 meV per atom in nine of ten, but about one magnetic run in fifty ended in another state."}, "notes": ["A learned potential took the relaxation's first steps, and DFT finished it. No distortion of lower symmetry was looked for, except any that an order of spins or orbitals brings, so the crystal may be unstable against one.", "The hull is built from a list of measured and predicted phases of these elements, in the same method. Most of those were relaxed by a learned potential and then loosely by DFT, which in a few left the potential's cell as it was.", "In our tests the cohesive energies of 22 transition metals missed by 0.4 eV per atom on average, and a compound carries its elements' errors in proportion.", "The states at the Fermi level are averaged over about 0.1 eV.", "The formation energy is relative to double hcp La, hcp Y (ferromagnetic in r²SCAN, unlike the real metal; the moments lower that metal by about 40 meV per Y atom) and fcc Al.", "Our list of phases has no other structure of this formula, so none was compared."], "values": {"formation_energy_eV_per_atom": -0.346, "energy_above_hull_meV_per_atom": 42, "cohesive_energy_eV_per_atom": 4.18, "band_gap_eV": 0.0, "states_at_fermi_level_per_eV_per_atom": 0.58, "unenhanced_sommerfeld_coefficient_mJ_per_K2_per_mol_of_atoms": 1.37, "density_g_per_cm3": 4.91, "volume_Å3_per_atom": 28.47, "magnetic_order": "none", "dimensions_of_bonding": 3, "is_polar": false, "nearest_neighbours_Å": {"Al–Al": 2.73, "La–La": 3.12, "Y–Al": 3.31}, "neighbours": {"La": "1 La at 3.12 Å, 6 Al (2 at 3.24 and 4 at 3.28 Å) and 4 Y (2 at 3.53 and 2 at 3.82 Å)", "Y": "4 Al at 3.31 Å and 8 La (4 at 3.53 and 4 at 3.82 Å)", "Al": "1 Al at 2.73 Å, 6 La (2 at 3.24 and 4 at 3.28 Å) and 2 Y at 3.31 Å"}, "lowest_mixture_of_other_formulas": [{"formula": "LaAl", "space_group": "Cmcm", "share_of_atoms": 0.4, "formation_energy_eV_per_atom": -0.466, "structure_is_from": "the Materials Project"}, {"formula": "Y3Al2", "space_group": "I4/mcm", "share_of_atoms": 0.333, "formation_energy_eV_per_atom": -0.4, "structure_is_by_analogy": true}, {"formula": "La3Al", "space_group": "P6_3/mmc", "share_of_atoms": 0.267, "formation_energy_eV_per_atom": -0.259, "structure_is_from": "the Materials Project"}], "energy_above_that_mixture_meV_per_atom": 42}, "structure": {"cell": {"a": 5.085, "b": 6.973, "c": 8.03}, "sites": [["La", "4i", 0, 0, 0.3057], ["Y", "2b", 0, 0.5, 0.5], ["Al", "4g", 0, 0.3039, 0]], "relaxed_in": "r²SCAN", "before_relaxation": {"source": "a calculated one from the Alexandria database", "space_group": "Immm", "cell": {"a": 5.051, "b": 6.952, "c": 8.086}, "sites": [["La", "4i", 0, 0, 0.3057], ["Y", "2b", 0, 0.5, 0.5], ["Al", "4g", 0, 0.3018, 0]]}}, "notes_on_the_results": {"notes": ["The relaxed crystal is itself among the listed phases, one from Alexandria.", "No lower state came from starting with parallel spins."]}, "run_times": {"relaxation_and_ground_state": ["The learned potential PET-MAD, first guess at the structure, which DFT may not use (5 atoms): 11 s on 4 vCPUs (AMD EPYC).", "r²SCAN single point, 5 runs (5 atoms): from 8 s (256 k-points, light settings) to 15 s (600 k-points) on 4 vCPUs, summing to 63 s.", "r²SCAN relaxation (5 atoms, 288 k-points, 7 steps): 23 s on 4 vCPUs (AMD EPYC).", "r²SCAN single point with band energies (5 atoms, 360 k-points, bands at 286 k-points): 8 s on 16 vCPUs (AMD EPYC).", "Together these used 8.6 vCPU-minutes."]}}